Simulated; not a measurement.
{"formula": "Cu4SiP8", "space_group": "I4_1/a", "property": "electric field gradients and quadrupole couplings", "method": {"name": "r²SCAN", "program": "dft", "known_error": "In our tests on 74 crystals, 83 quadrupole couplings of various elements lay typically 10% from the measured ones, and within 25% four times in five, though small ones can be far off."}, "notes": ["The gradients are for atoms at rest. Vzz is the tensor's principal value of largest size. A coupling is the size of eQVzz/h, for the isotope's tabulated quadrupole moment Q (Stone, IAEA, INDC(NDS)-0833, 2021). A site's number counts its element's sites in the structure's order.", "The remaining notes are on the crystal's structure and ground state.", "The gap in r²SCAN is typically 20 to 30% too narrow, by our tests."], "values": {"sites": {"Cu": {"Vzz_1e21_V_per_m2": 3.93, "asymmetry": 0.28, "Vzz_axis": "at 89° to its shortest bond (to P)", "isotope": "63Cu", "quadrupole_coupling_size_MHz": 20.9, "highest_NQR_line_MHz": 10.6}, "Si": {"Vzz_1e21_V_per_m2": -0.158, "asymmetry": 0.0}, "P1": {"Vzz_1e21_V_per_m2": 7.24, "asymmetry": 0.57}, "P2": {"Vzz_1e21_V_per_m2": -8.62, "asymmetry": 0.24}}}, "structure": {"origin_choice": 2, "cell": {"a": 12.182, "c": 5.7}, "sites": [["Cu", "16f", 0.0121, 0.0481, 0.6893], ["Si", "4a", 0, 0.25, 0.125], ["P", "16f", 0.0886, 0.1356, 0.3715], ["P", "16f", 0.1536, 0.4776, 0.1041]], "relaxed_in": "r²SCAN", "starting_structure": "a calculated one from the Materials Project"}, "ground_state": {"method": "r²SCAN", "program": "dft", "energy_above_hull_meV_per_atom": 8, "magnetic_order": "none"}, "notes_on_the_results": {"notes": ["By Löwdin's projections, Cu's d orbitals hold 9.76 electrons, and dxy + dx²−y² − (dxz + dyz)/2 − dz² is 0.00, with z along the axis of Vzz. These counts move charge from anions to cations, so they compare only between sites with like neighbours, and to about 0.03 electron. A positive imbalance makes Vzz more positive, but uneven p orbitals, which aren't counted, often outweigh it."]}, "run_times": {"this_property": ["r²SCAN single point with electric field gradients (26 atoms, 81 k-points): 21 s on 4 vCPUs (AMD EPYC).", "r²SCAN single point (26 atoms, 81 k-points): 30 s on 4 vCPUs (AMD EPYC).", "Together these used 3.4 vCPU-minutes."]}}